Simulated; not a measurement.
{"formula": "CoGaV3Se8", "space_group": "R3m", "property": "a calculation that gave no result", "of": {"calculation": "the electrons' response", "settings": {"functional": "hse06"}}, "method": {"name": "the electrons' response in HSE06, for the crystal as relaxed in r²SCAN", "program": "dft"}, "notes": ["The remaining notes are on the crystal's structure and ground state.", "r²SCAN's large moments can open a gap in a chalcogenide or pnictide of Fe, Co or Ni that is really a metal, as FeSe is, though a real gap may also be over twice as wide.", "r²SCAN can choose the wrong magnetic order, or give one to a crystal that really has none."], "structure": {"cell": {"a": 7.258, "c": 17.55}, "sites": [["Co", "3a", 0, 0, 0], ["Ga", "3a", 0, 0, 0.4107], ["V", "9b", 0.1431, 0.8569, 0.8694], ["Se", "3a", 0, 0, 0.2708], ["Se", "3a", 0, 0, 0.7756], ["Se", "9b", 0.1492, 0.8508, 0.1143], ["Se", "9b", 0.1597, 0.8403, 0.6103]], "relaxed_in": "r²SCAN", "starting_structure": "a calculated one, made by putting other elements into a structure from the Materials Project or the Crystallography Open Database and relaxing it with the learned potential PET-OMat"}, "ground_state": {"method": "r²SCAN", "program": "dft", "energy_above_hull_meV_per_atom": 0, "magnetic_order": "antiferromagnetic"}, "notes_on_the_results": {"notes": ["The electrons, or their response, did not reach self-consistency."]}, "run_times": {"this_calculation": ["HSE06 single point (26 atoms, 25 k-points, spin-polarised): 2.1 min on 16 vCPUs (AMD EPYC).", "HSE06 DFPT permittivity and Born charges with their ground state, stopped by an error, 2 runs (26 atoms, 25 k-points, spin-polarised): 58 to 59 min each on 32 vCPUs (Intel Xeon).", "Together these used 63 vCPU-hours."]}}